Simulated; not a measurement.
{"formula": "Hg2Cd3SeS4", "space_group": "I-4m2", "property": "dielectric response", "method": {"name": "r²SCAN perturbation theory for the field, and r²SCAN+rVV10 finite displacements for the vibrations, at 0 K", "program": "dft", "known_error": "In our tests against measurements, in r²SCAN, electronic permittivities of main-group and closed-shell compounds were typically 4% too high (65 crystals), and static ones under 20 were 4% off (85, mostly measured at room temperature)."}, "notes": ["In our tests on crystals that have gaps under 1.5 eV and no Pb or Bi, the electronic permittivity was up to 40% off.", "The indices and the reflectance, at normal incidence, hold well below the gap and above the vibrations, and the polarisability is by Clausius and Mossotti's relation. A single permittivity is a mean over directions, and the single index and the reflectance follow from the mean electronic permittivity. The principal indices are listed lowest first, and the birefringence is their spread.", "Tensors have x along a and y in the plane of a and b, and a Born tensor is that of the atom at its site's listed position, with a row for each direction of the field. An element's sites are numbered in the structure's order.", "The listed frequencies are harmonic, at Γ and transverse, with each degenerate set given once. Stability away from Γ wasn't calculated.", "The static permittivity is for a cell that keeps its shape, so it leaves out any part from a piezoelectric strain.", "The values leave out spin–orbit coupling."], "caution": "Some of these results are doubtful; see the notes after them.", "structure": {"cell": {"a": 4.186, "c": 29.56}, "sites": [["Hg", "4e", 0, 0, 0.1953], ["Cd", "2a", 0, 0, 0], ["Cd", "4e", 0, 0, 0.4029], ["Se", "2c", 0, 0.5, 0.25], ["S", "4f", 0, 0.5, 0.0486], ["S", "4f", 0, 0.5, 0.6455]], "relaxed_in": "r²SCAN+rVV10", "starting_structure": "a calculated one, made by putting other elements into a structure from the Materials Project or the Crystallography Open Database and relaxing it with the learned potential PET-OMat"}, "values": {"static_permittivity": 13.8, "electronic_permittivity": 7.54, "ionic_permittivity": 6.27, "refractive_index": 2.75, "principal_refractive_indices": [2.655, 2.79, 2.79], "birefringence": 0.135, "reflectance_below_the_gap": 0.217, "electronic_polarisability_Å3_per_formula_unit": 42.4, "static_permittivity_tensor": [[14.8, 0, 0], [0, 14.8, 0], [0, 0, 11.9]], "electronic_permittivity_tensor": [[7.78, 0, 0], [0, 7.78, 0], [0, 0, 7.05]], "born_charges_e": [{"site": "Hg", "mean": 2.69, "tensor": [[2.84, 0, 0], [0, 2.99, 0], [0, 0, 2.24]]}, {"site": "Cd1", "mean": 2.36, "tensor": [[2.22, 0, 0], [0, 2.22, 0], [0, 0, 2.63]]}, {"site": "Cd2", "mean": 2.31, "tensor": [[2.26, 0, 0], [0, 2.19, 0], [0, 0, 2.48]]}, {"site": "Se", "mean": -2.38, "tensor": [[-2.58, 0, 0], [0, -2.58, 0], [0, 0, -1.98]]}, {"site": "S1", "mean": -2.4, "tensor": [[-2.31, 0, 0], [0, -2.28, 0], [0, 0, -2.62]]}, {"site": "S2", "mean": -2.59, "tensor": [[-2.93, 0, 0], [0, -2.4, 0], [0, 0, -2.43]]}], "infrared_active_frequencies_cm-1": [9, 30, 42, 50, 70, 134, 143, 167, 218, 236, 243, 260, 273, 282], "permittivity_that_each_adds": [0.19, 0.74, 0.0, 0.04, 0.01, 0.01, 1.8, 0.79, 1.1, 0.79, 0.76, 0.01, 0.01, 0.02], "other_optical_frequencies_cm-1": [74, 112, 275, 287], "highest_polar_longitudinal_frequency_cm-1": 288}, "ground_state": {"method": "r²SCAN+rVV10", "program": "dft", "energy_above_hull_meV_per_atom": 20, "magnetic_order": "none"}, "notes_on_the_results": {"notes": ["The least direct gap is only 0.49 eV in r²SCAN, whose gaps are usually too narrow, so the electronic permittivity and the figures that follow from it may be too large. In our tests r²SCAN's ε∞ was 7% above measurement in GaAs, but 29% in Cu₂O, whose band edge has d states.", "Of the 6.27 that the ions add to the mean permittivity, 1.80 comes from the vibration at 143 cm⁻¹ (kinetic energy 75% Se and 18% Hg), 1.10 from that at 218 cm⁻¹ (85% S) and 0.79 from that at 236 cm⁻¹ (73% S, 16% Cd and 11% Se). The lowest vibration that adds 0.1 or more is at 9 cm⁻¹ (87% Hg), and adds 0.19. The polar vibrations' mean frequency, weighted by what each adds and taken over inverse squares, is 43 cm⁻¹.", "The lowest optical vibration's kinetic energy is 87% Hg, and the highest one's 92% S.", "The lowest frequency is too near zero to tell whether the crystal would distort, since for such a vibration a real one under 20 cm⁻¹ can't be told from an imaginary one.", "The remaining notes are on the crystal's structure and ground state.", "In r²SCAN+rVV10, a gap as narrow as this crystal's is often half the real one, or less."]}, "run_times": {"this_property": ["r²SCAN+rVV10 finite-difference Γ-point phonons with their ground state (10 atoms, 243 k-points): 2.7 min on 16 vCPUs (AMD EPYC).", "r²SCAN DFPT permittivity and Born charges with their ground state (10 atoms, 243 k-points, further k-points of its own for the field's response): 78 s on 16 vCPUs (AMD EPYC).", "Together these used 64 vCPU-minutes."]}}